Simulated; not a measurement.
{"formula": "Pb2ZrTiO6", "space_group": "Cm", "property": "Seebeck coefficient against doping and temperature", "of": {"carriers": "holes"}, "method": {"name": "Boltzmann equation at a constant relaxation time, on HSE06's bands with spin–orbit coupling, as our own script fitted them to its levels and r²SCAN's", "program": "The DFT code and BoltzTraP2 26.3.1", "known_error": "In our only tests with gaps over 1 eV in r²SCAN, on three oxides and TiCoSb, whose gaps reach 2.2 eV, it fell short of all 14 measured coefficients, typically by a third."}, "notes": ["BoltzTraP2 interpolated the bands from 384 k-points that symmetry leaves distinct, and misses further points near the edges by about 1 meV.", "Each mass is that of one parabolic band with as many holes and the same conductivity or Seebeck coefficient.", "The values without an axis are for grains of all orientations side by side. In so low a symmetry the axes are the conductivity's principal ones, which are found anew at each doping and temperature.", "While one sign of carrier conducts, the coefficient depends on how the relaxation time changes with energy, and not on its length. The second set of values has scattering in proportion to the density of states, which in doped crystals missed measurements by more, nearly always falling short, and sometimes had the wrong sign.", "Doping only moves the Fermi level in the static crystal's bands, which is crude at 10²¹ per cm³. Phonon drag and polarons are left out, and whether the crystal can be so doped or so heated isn't calculated.", "The remaining notes are on the crystal's structure and ground state.", "In a wide-gap oxide of Ti, V, Nb, Ta, Mo or W, the gap in r²SCAN is typically 0 to 15% below the measured edge of absorption, by our tests.", "With spin–orbit coupling a gap in r²SCAN is usually too narrow, so it needn't be nearer the real one than the gap without."], "caution": "The crystal's structure or ground state is in some doubt; see the notes after the results.", "values": {"net_doping_per_cm3": [1e+18, 1e+19, 1e+20, 1e+21], "seebeck_coefficient_microvolt_per_K": {"300 K": [441, 246, 88, 56], "600 K": [544, 348, 176, 98], "900 K": [631, 435, 254, 130]}, "seebeck_coefficient_with_scattering_by_density_of_states_microvolt_per_K": {"300 K": [396, 203, 52, 17], "600 K": [476, 279, 98, 15], "900 K": [530, 333, 145, 26]}, "seebeck_coefficient_by_axis_microvolt_per_K": {"best conducting": {"300 K": [442, 246, 84, 44], "600 K": [533, 336, 158, 81], "900 K": [606, 409, 226, 111]}, "second": {"300 K": [437, 244, 90, 70], "600 K": [549, 354, 185, 120], "900 K": [640, 444, 262, 154]}, "third": {"300 K": [442, 248, 93, 55], "600 K": [566, 371, 208, 96], "900 K": [675, 478, 298, 127]}}, "conductivity_over_relaxation_time_1e18_per_ohm_m_s": {"300 K": [0.045, 0.45, 4.4, 35], "600 K": [0.043, 0.43, 4.1, 34], "900 K": [0.039, 0.39, 3.8, 32]}, "conductivity_over_relaxation_time_by_axis_1e18_per_ohm_m_s": {"best conducting": {"300 K": [0.076, 0.77, 7.3, 40], "600 K": [0.071, 0.7, 6.5, 38], "900 K": [0.059, 0.59, 5.4, 36]}, "second": {"300 K": [0.033, 0.33, 3.2, 35], "600 K": [0.032, 0.32, 3.1, 34], "900 K": [0.03, 0.3, 3.0, 33]}, "third": {"300 K": [0.026, 0.26, 2.6, 30], "600 K": [0.027, 0.27, 2.7, 28], "900 K": [0.029, 0.29, 2.9, 26]}}, "fermi_level_below_the_valence_band_top_eV": {"300 K": [-0.07, 0.0, 0.11, 0.34], "600 K": [-0.19, -0.07, 0.08, 0.33], "900 K": [-0.35, -0.17, 0.03, 0.3]}, "conductivity_mass_in_electron_masses": {"300 K": [0.62, 0.62, 0.64, 0.81], "600 K": [0.65, 0.65, 0.68, 0.84], "900 K": [0.72, 0.72, 0.74, 0.89]}, "seebeck_mass_in_electron_masses": {"300 K": [0.66, 0.66, 0.66, 1.9], "600 K": [0.74, 0.74, 0.84, 1.8], "900 K": [0.97, 0.98, 1.1, 1.7]}, "highest_power_factor_over_relaxation_time_1e10_W_per_m_K2_s": {"300 K": 11, "600 K": 33, "900 K": 54}, "doping_at_that_power_factor_per_cm3": {"300 K": 1e+21, "600 K": 1e+21, "900 K": 1e+21}, "seebeck_coefficient_at_that_power_factor_microvolt_per_K": {"300 K": 56, "600 K": 98, "900 K": 130}, "with_a_coefficient_of_at_least_100_microvolt_per_K": {"highest_power_factor_over_relaxation_time_1e10_W_per_m_K2_s": {"300 K": 3.6, "600 K": 32}, "doping_at_that_power_factor_per_cm3": {"300 K": 4e+19, "600 K": 9e+20}, "seebeck_coefficient_at_that_power_factor_microvolt_per_K": {"300 K": 134, "600 K": 101}}, "gap_of_these_bands_eV": 3.64}, "structure": {"cell": {"a": 5.962, "b": 5.804, "c": 7.983, "beta": 90.44}, "sites": [["Pb", "2a", 0, 0, 0], ["Pb", "2a", 0.001, 0, 0.5207], ["Zr", "2a", 0.4454, 0, 0.2727], ["Ti", "2a", 0.4693, 0, 0.7731], ["O", "2a", 0.3984, 0, 0.0136], ["O", "2a", 0.4001, 0, 0.5399], ["O", "4b", 0.1559, 0.2506, 0.7797], ["O", "4b", 0.1641, 0.2363, 0.2844]], "relaxed_in": "r²SCAN", "starting_structure": "a calculated one from the Alexandria database"}, "ground_state": {"method": "r²SCAN", "program": "dft", "energy_above_hull_meV_per_atom": 29, "magnetic_order": "none"}, "notes_on_the_results": {"notes": ["The bands are r²SCAN's, corrected by a fit to HSE06's own levels at 55 k-points. Near the edges the fit misses a point that is left out of it by about 5 meV, on average.", "The bands have a gap of 3.64 eV, against a gap of 3.00 eV in r²SCAN with spin–orbit coupling.", "Within 0.3 eV of their top, the valence bands have maxima at Γ (one valley) and at the zone-boundary point k = (0.5, 0.5, 0) (2 valleys, 0.25 eV lower). Here k is in the reciprocal axes of the conventional cell. Valleys with a barrier of under 15 meV between them count as one.", "The highest power factor is sought among the dopings of 10¹⁷ to 10²¹ per cm³ that give the coefficient the carriers' own sign, and leave the Fermi level within 0.5 eV of the gap. At 300, 600 and 900 K it is still rising at one of those limits. At 300 and 600 K its coefficient is under 100 μV/K in size, so the carriers' own conduction of heat would leave a poor thermoelectric.", "The remaining notes are on the crystal's structure and ground state.", "Another structure of this formula, one from the Materials Project in space group P4mm, lies 8 meV per atom below the crystal."]}, "run_times": {"this_property": ["r²SCAN+SOC single point with band energies, 6 runs (10 atoms, 64 k-points): from 11 s (bands at 24 k-points) to 30 s (bands at 86 k-points) on 16 vCPUs (AMD EPYC), summing to 2.1 min.", "Gaussian-process model of a hybrid's correction to the bands, 3 runs: 2 to 3 s each on 4 vCPUs (AMD EPYC), summing to 8 s.", "HSE06+SOC single point with band energies, 2 runs (10 atoms, 30 k-points, light settings): 93 s (bands at 19 k-points) and 98 s (bands at 24 k-points) on 16 vCPUs (AMD EPYC).", "BoltzTraP2, band interpolation and Boltzmann transport (10 atoms, 18 bands, 384 irreducible k-points): 10 s on 4 vCPUs (AMD EPYC).", "BoltzTraP2, band interpolation and search for valleys (10 atoms, 18 bands, 384 irreducible k-points): 4 s on 4 vCPUs (AMD EPYC).", "Together these used 86 vCPU-minutes."]}}